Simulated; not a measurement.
{"step": "CHC* → C2* + H*", "face": "D0₂₃-ZrAl₃(110)", "about": "Part of a network of reactions for the thermal atomic layer deposition of ZrAl3 on itself. The slab was cut from the crystal at rev-vdW-DF2's lattice (a = 4.007, c = 17.296 Å), and is 8.6 Å thick, with its lowest 57% of atoms held and Al outermost. In rev-vdW-DF2 it had the lowest surface energy of 26 endings of 5 low-index faces that aren't polar, each in its smallest cell, at chemical potentials midway between those of the film's equilibria with its two neighbouring solids. In rev-vdW-DF2's tests of this slab with Cl, CO and an adatom, a finer k-mesh than the energies' moved an energy of adsorption by up to 0.03 eV (1.9%), a wider cell (where the site was the same) by 0.01 eV (0.7%), and more held layers by 0.05 eV (3.6%), where the percentages are of those energies' mean size. The film is taken to be this form of the crystal, though it may grow in another, or be amorphous.", "method": "Plane-wave PAW DFT in our DFT code. rev-vdW-DF2 made the structures and vibrations, from starts that learned potentials proposed, and r²SCAN+rVV10, optB88-vdW and RPBE are single points on those structures. optB88-vdW is close kin to rev-vdW-DF2, so their agreement shows little, and RPBE has no dispersion, so it binds large fragments too weakly. A star marks what is adsorbed. Each fragment is alone in its cell on a clean face, where a film that grows is crowded and rough. Energies are electronic, with no zero-point energy unless they say so. The slab is Al66Zr18, with its lowest 48 atoms held, in a cell of 1.47 nm² by 22.5 Å, with a dipole correction. Its k-mesh is 2×2 shifted for structures and 3×3 shifted for energies, which are extrapolated from a Gaussian smearing of 0.2 eV. Each energy had a search for lower electronic states. rev-vdW-DF2's also tested for a magnet, and the other methods have spin only where it found one. Wavenumbers are with the slab held still, so by the reduced mass the stretch of a bond to one of its atoms is too low, by up to about half where that atom is much the lighter. Reactants and products are each at their lowest found, and apart, from runs that aren't among those timed here. Atoms count as bonded within 1.22 times the sum of their covalent radii plus 0.1 Å, and hollows of different stacking aren't told apart.", "search": "The learned potential PET-MAD began 18 scans and 40 guesses with the bonds half made, and refined the lowest, which it also tried at 24 other places. Another learned potential climbed from 32 copies of the lowest tops. DFT tried 2 of the lowest paths, and a lower one may exist. Moves between sites and conformers are taken to be faster than the step. One calculator jumped between all these structures, which is the likely cause of any warning on its trajectory's energy.", "known_errors": ["Against 15 barriers of small molecules on Ru, Rh, Ir and NiAl, derived from measurements (three are those of functionals that match molecular beams, one of them RPBE), the mean absolute error was 0.41 eV (46% of the mean size) in rev-vdW-DF2, 0.50 (55%) in r²SCAN+rVV10, 0.35 (39%) in optB88-vdW and 0.16 (18%) in RPBE. On average rev-vdW-DF2 put the 7 from the gas 0.56 eV (77%) too low, the 5 splittings on the surface 0.29 eV (31%) too low and the 3 recombinations 0.28 eV (22%) too high. In rev-vdW-DF2, 29 differences between them of over 0.2 eV (0.87 on average) were 58% off, and 86% had the right sign. So rev-vdW-DF2 missed our pass mark (0.2 eV and 25%, with differences under 50% off and 85% right in sign). RPBE met it. Trends between faces are barely tested. No measured case had a halogen, a precursor or a large ligand, or was on Mo or a silicide.", "A random 162 steps were searched again on PET-MAD alone, about three times as hard and from another seed. In rev-vdW-DF2 its top was over 0.1 eV lower (about 14% of a typical barrier) in 24, and that much higher in 11. Only 10 of the lower ones were converged saddles that lead to the products, and those were at most 0.5 eV lower.", "As a test of the program alone, VASP made r²SCAN+rVV10 single points on the same structures for 1099 steps of smaller fragments without spin. Its barriers differed from our DFT code's by a mean 0.004 eV (0.6% of their mean size), and by at most 0.03."], "outcome": "The top is a saddle that was converged on DFT's forces, with a negative curvature along its mode. DFT relaxations from its two sides gave the structures before and after it. Those could stop at 0.05 eV/Å, so either may be a shelf and no true minimum.", "top_above_the_reactants_eV": {"rev-vdW-DF2": 0.9, "r²SCAN+rVV10": 0.98, "optB88-vdW": 0.86, "RPBE": 0.92, "range": "0.12 eV, 13% of their mean size (0.12 eV without RPBE)"}, "reaction_energy_eV": {"rev-vdW-DF2": 0.36, "r²SCAN+rVV10": 0.37, "optB88-vdW": 0.32, "RPBE": 0.36, "range": "0.05 eV, 14% of their mean size (0.05 eV without RPBE)", "signs": "agree"}, "rates": {"about": "By transition-state theory, at kT/h over the highest in free energy of the top and the two sides, with no tunnelling, diffusion or count of equivalent paths. Where two fragments meet, a constant is per site, and is to be multiplied by both coverages. The adsorbate's atoms vibrate harmonically on a rigid slab, with imaginary modes and those under 50 cm⁻¹ raised to that, which understates the entropy of what is loosely bound.", "°C": [200, 300, 400], "forward": {"rev-vdW-DF2_zero_point_change_to_the_top_eV": -0.14, "rev-vdW-DF2_prefactor_over_the_top_at_300_°C_per_s": "1.4e+13", "log10_rate_constant_per_s": {"rev-vdW-DF2": [5.0, 6.5, 7.5], "r²SCAN+rVV10": [4.1, 5.8, 6.9], "optB88-vdW": [5.4, 6.8, 7.8], "RPBE": [4.8, 6.3, 7.4], "range": [1.3, 1.0, 0.9], "range_without_RPBE": [1.3, 1.0, 0.9]}}, "backward": {"rev-vdW-DF2_zero_point_change_to_the_top_eV": -0.03, "rev-vdW-DF2_prefactor_over_the_top_at_300_°C_per_s": "7.2e+12", "log10_rate_constant_per_s": {"rev-vdW-DF2": [7.3, 8.3, 9.0], "r²SCAN+rVV10": [6.6, 7.7, 8.5], "optB88-vdW": [7.3, 8.3, 9.0], "RPBE": [7.1, 8.2, 8.9], "range": [0.7, 0.6, 0.5], "range_without_RPBE": [0.7, 0.6, 0.5]}}}, "in_rev-vdW-DF2": {"apart": {"CHC*": "C to 3 Al and 1 Zr; C to 2 Al", "C2*": "C to 1 Al and 1 Zr; C to 2 Al and 1 Zr", "H*": "H to 2 Al"}, "along_the_path": {"before": {"eV_against_the_top_on_the_structures_mesh": -0.85, "parting_C2–H3_Å": 1.12, "bonded": "C to 2 Al and 1 Zr (×2)"}, "top": {"eV_against_the_top_on_the_structures_mesh": 0.0, "parting_C2–H3_Å": 1.86, "bonded": "C to 2 Al and 1 Zr; C to 1 Al and 1 Zr; H to 1 Al"}, "after": {"eV_against_the_top_on_the_structures_mesh": -0.54, "parting_C2–H3_Å": 3.98, "bonded": "C to 2 Al and 1 Zr; C to 1 Al and 1 Zr; H to 2 Al"}}, "at_the_top": {"bonds_to_the_slab_Å": {"C1–Al(s)": [2.02, 2.03], "C1–Zr(s)": [2.48], "C2–Al(s)": [2.05], "C2–Zr(s)": [2.43], "H3–Al(s)": [1.68]}, "own_bonds_Å": {"C1–C2": 1.34}, "bader_charge_e": -2.78, "bader_charges_e": {"C1": -1.38, "C2": -0.87, "H3": -0.53}, "work_function_eV": {"clean": 4.21, "with_it": 4.47}, "d_band_centre_of_the_bonded_atoms_when_clean_eV": 1.24, "largest_move_of_a_slab_atom_Å": 0.27, "wavenumbers_cm-1": "725i 274 343 388 421 465 586 1346 1495", "structure_Å": "C1 0.00 0.00 0.65; C2 -1.15 0.68 0.81; H3 -0.85 2.37 1.51; Zr(s) -0.73 0.80 -1.58; Al(s) 1.83 0.34 -0.14; Al(s) -0.23 -1.84 -0.19; Al(s) -3.04 1.13 0.18; Al(s) -1.16 3.25 0.12"}}, "run_times": ["a search for a fragment's poses with the learned potential PET-MAD (87 atoms): 249 s on 16 vCPUs (Intel Xeon).", "a search for a step's saddles with the learned potential PET-MAD (87 atoms): 333 s on 16 vCPUs (Intel Xeon).", "rev-vdW-DF2 search for a saddle and its ends in our DFT code, with the learned potential PET-MAD choosing the steps (87 atoms): 487 s on 16 vCPUs (Intel Xeon).", "rev-vdW-DF2 relaxation of a slab in our DFT code (84 atoms): 34 s on 16 vCPUs (Intel Xeon).", "rev-vdW-DF2 single point on a slab in our DFT code, with a search for lower electronic states, 3 runs (84 to 87 atoms): 20 to 526 s each on 16 vCPUs (AMD EPYC, Intel Xeon).", "r²SCAN+rVV10 single point on a slab in our DFT code, with a search for lower electronic states, 2 runs (84 to 87 atoms): 74 to 91 s each on 16 vCPUs (AMD EPYC).", "optB88-vdW single point on a slab in our DFT code, with a search for lower electronic states, 2 runs (84 to 87 atoms): 35 to 95 s each on 16 vCPUs (AMD EPYC, Intel Xeon).", "RPBE single point on a slab in our DFT code, with a search for lower electronic states, 2 runs (84 to 87 atoms): 25 to 41 s each on 16 vCPUs (AMD EPYC, Intel Xeon).", "searches for saddles and their ends with a learned potential, and not DFT (87 atoms): 20 s on one shared H100.", "rev-vdW-DF2 force constants of an adsorbate by finite differences in our DFT code (87 atoms): 697 s on 16 vCPUs (Intel Xeon)."]}